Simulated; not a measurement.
{"formula": "Ba8As5Cl", "space_group": "I-4", "property": "refractive index and optical absorption", "method": {"name": "r²SCAN+rVV10 by independent particles, moved to HSE06's gap, without excitons, local fields, phonons or spin–orbit coupling", "program": "dft", "known_error": "In our tests on 54 crystals with direct gaps over 1.2 eV, it missed the refractive index measured below the gap by 3% on average, while Abbe numbers were about a quarter too high, and absorption near the edge was often only half the measured."}, "notes": ["The onsets share the error of HSE06's gap. In our tests on 150 semiconductors to which it gave 1 to 4 eV, HSE06 missed the measured gap by 0.3 eV on average, and was up to about 1 eV too narrow in ionic ones.", "The remaining notes are on the crystal's structure and ground state.", "The gap in r²SCAN+rVV10 is typically 20 to 30% too narrow, by our tests."], "caution": "Some of these results are doubtful; see the notes after them.", "structure": {"cell": {"a": 9.909, "c": 9.901}, "sites": [["Ba", "8g", 0.0686, 0.3135, 0.9348], ["Ba", "8g", 0.0745, 0.1738, 0.3064], ["As", "2a", 0, 0, 0], ["As", "8g", 0.1292, 0.2465, 0.6229], ["Cl", "2c", 0, 0.5, 0.25]], "relaxed_in": "r²SCAN+rVV10", "starting_structure": "a calculated one, made by putting other elements into a structure from the Materials Project or the Crystallography Open Database and relaxing it with the learned potential PET-OMat"}, "values": {"refractive_index_at_long_wavelengths": 2.83, "electronic_permittivity": 8.0, "refractive_index_at_589_nm": 3.67, "refractive_index_at_589_nm_by_polarisation": {"across c": 3.66, "along c": 3.68}, "birefringence_at_long_wavelengths": 0.086, "birefringence_at_589_nm": 0.021, "abbe_number": null, "onset_of_direct_absorption_at_1_per_μm_eV": 1.69, "onset_above_band_gap_eV": 0.03, "onset_of_direct_absorption_at_10_per_μm_eV": 2.21, "direct_absorption_at_589_nm_per_μm": 6.4, "efficiency_of_an_ideal_solar_cell_0.5_μm_thick_by_direct_absorption_percent": 28.2}, "ground_state": {"method": "r²SCAN+rVV10", "program": "dft", "energy_above_hull_meV_per_atom": 0, "magnetic_order": "none"}, "notes_on_the_results": {"notes": ["Every transition is moved up by 0.32 eV, which makes the least direct gap 1.66 eV, as in HSE06. That is also its band gap.", "The transition across r²SCAN+rVV10's least direct gap, at Γ, is allowed: its Kane energy 2|p|²/m is 1.42 eV, as a mean over polarisations (0.00 across c and 4.3 along c). Another strong transition lies only 0.10 eV higher, and isn't counted.", "Some polarisation reaches 1 per μm at 1.66 eV, and at 1.77 eV all of them do, a spread of 0.11 eV. By axis, it is first reached at 1.77 eV across c and 1.66 eV along c.", "Up to 9 eV, the mean ε₂, smoothed by 0.1 eV, has peaks of 11 at 2.5 eV, 10 at 4.7 eV and 2.5 at 8.3 eV.", "Light of 589 nm lies above the direct gap, so the index there is the real part of a complex one, which we haven't tested and which can change fast with the wavelength. The mean index doesn't rise from 656 nm to 486, where it is 3.47 and 3.27, so it has no Abbe number.", "Sunlight (AM1.5G) offers 23.7 mA/cm² above the band gap of 1.66 eV, of which a film 500 nm thick on a mirror, with no reflection at its front, absorbs 22.5. With only the radiative loss of a perfect absorber with that gap, a film's efficiency would be 28.2%.", "Spin–orbit coupling, which is left out, narrows the band gap by 0.07 eV, and may move the onsets by as much."]}, "run_times": {"this_property": ["HSE06 single point (14 atoms, 32 k-points): 46 s on 16 vCPUs (Intel Xeon).", "r²SCAN+rVV10 single point with independent-particle optics (14 atoms, 32 k-points, 204 bands, k·p interpolation between the k-points): 1.8 min on 4 vCPUs (Intel Xeon).", "r²SCAN+rVV10 single point with independent-particle optics (14 atoms, 32 k-points, 1 k-point for the optics, 64 empty bands): 72 s on 4 vCPUs (Intel Xeon).", "Together these used 24 vCPU-minutes."]}}